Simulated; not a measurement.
{"formula": "BaCdS2", "space_group": "Pnma", "property": "band gap under pressure", "method": {"name": "r²SCAN+rVV10, from cells of slightly less and more volume with the shape and atoms relaxed, at 0 K", "program": "dft", "known_error": "In our tests of r²SCAN on nine mostly stiff crystals without moments, the gap's dE/d ln V was on average 1.0 eV from the measured one and its dE/dP 7 meV per GPa, though a soft crystal's error per GPa can be many times that."}, "notes": ["The remaining notes are on the crystal's structure and ground state.", "The gap in r²SCAN+rVV10 is typically 20 to 30% too narrow, by our tests."], "caution": "The crystal's structure or ground state is in some doubt; see the notes after the results.", "structure": {"cell": {"a": 7.244, "b": 4.19, "c": 13.868}, "sites": [["Ba", "4c", 0.1297, 0.25, 0.1419], ["Cd", "4c", 0.3864, 0.25, 0.8915], ["S", "4c", 0.1113, 0.25, 0.7453], ["S", "4c", 0.2327, 0.25, 0.4762]], "relaxed_in": "r²SCAN+rVV10", "starting_structure": "a measured one from the Crystallography Open Database"}, "values": {"gap_slope_with_pressure_meV_per_GPa": null, "gap_slope_with_log_volume_eV": null, "least_direct_gap_slope_with_log_volume_eV": null, "hydrostatic_bulk_modulus_GPa": null}, "ground_state": {"method": "r²SCAN+rVV10", "program": "dft", "energy_above_hull_meV_per_atom": 12, "band_gap_eV": 2.11, "magnetic_order": "none"}, "notes_on_the_results": {"notes": ["Under pressure the structure rearranges, with atoms moving by up to 0.17 Å, so the numbers that follow may be far off, and don't count as results. With 2% less and more volume (steps of 0.02 in ln V), and the shape and atoms relaxed, the pressure changes by +1.03 and −0.68 GPa, which is a bulk modulus of 42.5 GPa. Each 1% of volume changes a by 0.40%, b by 0.16% and c by 0.44%. The r²SCAN+rVV10 gap changes by −10 meV when squeezed and by +54 meV when stretched. Those make no single slope. The squeezed side alone gives a dE/d ln V of 0.48 eV and the stretched side 2.72, and neither counts as a result. The least direct gap changes by −10 meV when squeezed and by +54 meV when stretched. Those make no single slope. The squeezed side alone gives a dE/d ln V of 0.48 eV and the stretched side 2.72, and neither counts as a result.", "The remaining notes are on the crystal's structure and ground state.", "Learned potentials relaxed some other structures of this formula and put them higher, and DFT didn't calculate them, so one may still be lower."]}, "run_times": {"this_property": ["r²SCAN+rVV10 relaxation in a fixed cell, 8 runs (16 atoms, 135 k-points): from 20 s (4 steps) to 33 s (6 steps) on 16 vCPUs (AMD EPYC), summing to 3.6 min.", "r²SCAN+rVV10 single point with band energies, 3 runs (16 atoms, 24 k-points, bands at 39 k-points): 10 to 12 s each on 16 vCPUs (AMD EPYC), summing to 32 s.", "Together these used 66 vCPU-minutes."]}}